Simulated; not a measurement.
{"material": "P6₃/mmc Re(0001) on Fd-3m LaRu₂(111)", "family": "joints between two conductors", "design": {"substrate": "LaRu2", "film": "Re", "fit": 1}, "method": "One abrupt interface between two stoichiometric slabs in vacuum, at 0 K, with the film strained to the substrate. Indices are on the axes of each space group's standard setting. Each crystal was relaxed beforehand in r²SCAN+rVV10 in VASP. The learned potential PET-MAD ranked its faces and endings, and with D3 chose the arrangement, and but for magnetic metals and some other magnets set the film's thinning and inner displacements and each slab's far face, which DFT holds as they are. r²SCAN+rVV10 in our DFT code (PAW, 480 eV, dipole correction) relaxed up to 6 Å on each side of the interface, and the same atoms of each slab alone, for up to three pairs of endings. The values are those of the pair with the highest work of separation less the cost of its two cuts, which is the potential's less what the bare slabs gain in DFT.", "check_against_measurements": {"summary": "The works were compared with published values for 30 pairs. The 6 pairs of solid elements, whose values rest on estimated surface energies, were 0.27 J/m² off (root mean square), but the 24 of a metal on a carbide, nitride or boride, mostly measured as liquid drops and then raised by 28% (the median by which the solid metals' calculated surface energies exceed their liquids' measured surface tensions), were 1.3 J/m² too high on average, and their differences hardly beat predicting none (1.15 against 1.26 J/m²). The work functions of 41 faces, nearly all of elements, were 0.31 eV off, and 0.11 eV too low on average. Works between other compounds, and the distance, are unchecked. About a fifth of the library was added after this comparison: most of its magnets, ordered alloys and semimetals, every crystal of over 24 atoms, and those with Pr, Nd or a noble gas.", "properties": {"work of separation": {"bar": "missed, with an error in a change of 1.18 J/m², against a bar of 0.45 and 1.44 for predicting no change", "least_change_taken_as_resolved": "1.45 J/m²"}, "contact potential": {"bar": "missed, with an error in a change of 0.41 eV, against a bar of 0.30 and 0.82 for predicting no change", "least_change_taken_as_resolved": "0.45 eV"}}}, "warnings": ["Nothing tests how far the two crystals would react in time, or whether this interface could be grown. Other faces, endings or oxygen contents can give very different values."], "substrate": {"formula": "LaRu2", "space_group": "Fd-3m", "lattice_lengths_A": [7.657, 7.657, 7.657], "face": "(111)", "cells_in_the_ending": 1, "outer_planes_before_relaxing": "Ru, La at 0.6 Å, Ru₃ at 2.2 Å", "on_the_relaxed_bare_face": "each element's outermost atom lies at a depth of 0.0 Å for La and 0.0 Å for Ru", "bare_work_function_eV": 2.82}, "film": {"formula": "Re", "space_group": "P6_3/mmc", "lattice_lengths_A": [2.751, 2.751, 4.448], "face": "(0001)", "cells_in_the_ending": 1, "outer_planes_before_relaxing": "Re, Re at 2.2 Å", "note": "The lattice lengths are the unstrained crystal's, and the bare levels the strained film's.", "bare_work_function_eV": 5.21}, "fit": "4 cells of Re(0001) on 1 of LaRu₂(111), with [2-1-10] along [10-1], in 25.4 Å² and 42 atoms; the film is strained by −1.6% and −1.6% in the plane and +0.9% along its normal", "values": {"work_of_separation_J_per_m2": 3.17, "shortest_distance_across_A": 2.54, "contact_potential_eV": 2.39}, "standard_errors": {}, "definitions": {"work_of_separation_J_per_m2": "The energy to part the interface into two relaxed slabs, with the film still strained.", "shortest_distance_across_A": "The shortest distance between an atom of the substrate and one of the film.", "contact_potential_eV": "The film's work function less the substrate's, on the bare faces that join."}, "search": ["the learned potential PET-MAD, with D3's dispersion, relaxed 32 placings of 2 pairs of endings, and has a work of separation of 3.71 J/m² for this one", "LaRu₂ ends, before relaxing and in one cell of its face, in Ru, La at 0.6 Å, Ru₃ at 2.2 Å", "Re ends, before relaxing and in one cell of its face, in Re, Re at 2.2 Å"], "other_endings": [], "bonding": "shortest distance across 2.54 Å (Re–Ru, the film's atom first); contacts within 1.17 times their covalent radii and 0.7 Å of both atoms' shortest: Re–Ru 11.8 per nm² at 2.54–2.58 Å, Re–La 3.9 per nm² at 2.85 Å", "structure": {"cell_A": [[5.415, 0.0, 0.0], [-2.707, 4.689, 0.0], [0.0, 0.0, 40.32]], "symbols": "La Ru Ru Ru La Ru La Ru Ru Ru La Ru La Ru Ru Ru La Ru Re Re Re Re Re Re Re Re Re Re Re Re Re Re Re Re Re Re Re Re Re Re Re Re", "substrate_atoms": 18, "positions_from_the_learned_potential_A": [[2.7, 4.69, 7.31], [1.37, 2.32, 8.82], [4.06, 2.33, 8.82], [2.7, 0.0, 8.82], [2.7, 4.68, 10.56], [-0.01, 3.12, 11.01], [2.7, 1.56, 11.64], [-1.35, 3.91, 13.28], [1.35, 3.91, 13.28], [0.0, 1.56, 13.28], [2.72, 1.58, 14.97], [0.02, 0.02, 15.43], [0.07, 3.17, 16.03], [4.21, 0.87, 17.68], [1.34, 0.77, 17.77], [2.86, 3.21, 17.68], [0.18, 3.22, 19.33], [2.82, 1.62, 19.72], [1.45, 3.96, 33.01], [0.1, 3.18, 30.85], [1.45, 3.96, 28.58], [0.1, 3.18, 26.32], [1.47, 3.97, 24.14], [0.09, 3.18, 22.12], [-1.26, 3.96, 33.01], [2.8, 3.18, 30.85], [-1.26, 3.96, 28.58], [2.8, 3.16, 26.34], [-1.28, 3.97, 24.14], [2.81, 3.22, 21.76], [2.8, 1.62, 33.01], [1.45, 0.83, 30.85], [2.8, 1.62, 28.58], [1.46, 0.84, 26.34], [2.8, 1.62, 23.94], [1.43, 0.82, 21.75], [0.1, 1.62, 33.01], [4.16, 0.83, 30.85], [0.1, 1.62, 28.58], [4.15, 0.84, 26.34], [0.1, 1.59, 24.14], [4.19, 0.82, 21.76]], "relaxed_positions_A": [[2.7, 4.69, 7.31], [1.37, 2.32, 8.82], [4.06, 2.33, 8.82], [2.7, 0.0, 8.82], [2.7, 4.68, 10.56], [-0.01, 3.12, 11.01], [2.7, 1.56, 11.64], [-1.35, 3.91, 13.28], [1.35, 3.91, 13.28], [0.0, 1.56, 13.28], [2.81, 1.63, 14.92], [0.2, 0.11, 15.42], [0.18, 3.24, 16.03], [4.13, 0.98, 17.75], [1.18, 0.71, 17.74], [2.9, 3.09, 17.77], [0.19, 3.28, 19.41], [2.77, 1.6, 19.95], [1.41, 3.96, 33.15], [0.05, 3.18, 30.99], [1.41, 3.96, 28.72], [0.06, 3.17, 26.5], [1.43, 3.96, 24.25], [0.04, 3.15, 22.26], [-1.3, 3.96, 33.15], [2.76, 3.18, 30.99], [-1.3, 3.96, 28.72], [2.77, 3.16, 26.51], [-1.31, 3.97, 24.25], [2.76, 3.21, 21.97], [2.76, 1.61, 33.15], [1.41, 0.83, 30.99], [2.76, 1.61, 28.72], [1.42, 0.82, 26.52], [2.77, 1.6, 24.1], [1.39, 0.81, 21.93], [0.05, 1.61, 33.15], [4.11, 0.83, 30.99], [0.05, 1.61, 28.72], [4.11, 0.83, 26.52], [0.07, 1.59, 24.25], [4.15, 0.81, 21.94]], "largest_force_eV_per_A": 0.055}, "run_times": ["structure search with the learned potential PET-MAD and D3 (42 atoms): 86 s on 16 vCPUs (Intel Xeon).", "r²SCAN+rVV10 relaxation of a slab in our DFT code, 2 runs (24 to 42 atoms): 56 to 135 s each on 16 vCPUs (AMD EPYC).", "r²SCAN+rVV10 single point of a slab in our DFT code, 2 runs (24 to 42 atoms): 25 to 126 s each on 16 vCPUs (AMD EPYC, Intel Xeon).", "r²SCAN+rVV10 relaxation of a slab in our DFT code (18 atoms): 93 s on 16 vCPUs (AMD EPYC).", "r²SCAN+rVV10 single point of a slab in our DFT code (18 atoms): 70 s on 16 vCPUs (AMD EPYC)."]}